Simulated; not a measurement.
{"formula": "ScAlO3", "space_group": "R-3", "property": "lattice thermal conductivity", "of": {"temperature_K": 300}, "method": {"name": "the phonons' Boltzmann equation with three-phonon, four-phonon and isotope scattering, and wave-like tunnelling between branches, on forces from r²SCAN", "program": "The DFT code, phono3py 4.13 and FourPhonon 1.3, with our own scripts for the force constants", "known_error": "In our test of r²SCAN near 300 K on 44 crystals that are bonded in three dimensions, it lay typically 13% above single crystals' measured values and 50% above polycrystals', and one in ten was off by a factor of 2."}, "notes": ["The conductivity is a mean over directions, for the perfect lattice as it is at 0 K, whether or not that survives to this temperature.", "The force constants were fitted to the forces in 142 randomly displaced supercells, with Born charges found by perturbation theory with r²SCAN.", "The strongest bonds set the cubic forces' share, which says little of a loosely held atom.", "The carriers' medians are weighted by the heat that each mode carries, and that of the free path needn't be the product of the other two. These medians follow whichever modes still carry the heat, so more scattering can raise them.", "Branches are counted from the lowest at each wavevector.", "The phonons' mesh has 1,089 wavevectors, and a listed mode's share of the heat is that of all its equivalent wavevectors together. The modes nearest Γ also stand for the longer waves that the mesh misses, so their shares, and those of the lowest frequencies, depend on the mesh.", "Tunnelling between branches is in the conductivity, and is left out of the shares of the heat and of the medians.", "The crystal is taken as perfectly ordered, and any mixing of its elements on one kind of site, as in a solid solution, would usually lower the conductivity, and greatly if their masses differ widely.", "Wavevectors q are in the reciprocal axes of the conventional cell.", "The remaining notes are on the crystal's structure and ground state.", "The gap in r²SCAN is typically 20 to 30% too narrow, by our tests."], "structure": {"cell": {"a": 5.031, "c": 13.729}, "sites": [["Sc", "6c", 0, 0, 0.1382], ["Al", "6c", 0, 0, 0.347], ["O", "18f", 0.0189, 0.3776, 0.9221]], "relaxed_in": "r²SCAN", "starting_structure": "a calculated one from the Open Quantum Materials Database"}, "values": {"conductivity_W_per_m_K": 15, "conductivity_by_axis_W_per_m_K": {"a": 15, "b": 15, "c": 16}, "isotopically_pure_conductivity_W_per_m_K": 15, "conductivity_in_100_nm_grains_W_per_m_K": 9.7, "frequency_below_which_heat_is_carried_in_100_nm_grains_cm-1": {"50%": 146, "90%": 374}, "percent_of_heat_by_the_lowest_three_branches_in_100_nm_grains": 67, "lattice_thermal_diffusivity_mm2_per_s": 5.3, "isochoric_heat_capacity_MJ_per_m3_K": 2.93, "heat_carriers": {"median_free_path_nm": 46, "median_speed_km_per_s": 5.3, "median_lifetime_ps": 8.0, "percent_of_heat_capacity_that_carries_half_the_heat": 0.8}, "frequency_below_which_heat_is_carried_cm-1": {"50%": 111, "90%": 321}, "percent_of_heat_by_frequency_cm-1": {"0 to 50": 9, "50 to 100": 34, "100 to 150": 26, "150 to 200": 11, "200 to 250": 5, "250 to 300": 4, "300 to 350": 4, "350 to 400": 3, "over 400": 5}, "percent_of_heat_by_branch": {"1": 20, "2": 33, "3": 27, "4": 2, "5": 3, "6": 2, "7 to 30": 14}, "modes_that_carry_the_most_heat": [{"branch": 3, "at": "q = (1/11, 0, 0)", "equivalent_wavevectors": 6, "frequency_cm-1": 68, "speed_km_per_s": 9.7, "lifetime_ps": 31, "percent_of_heat": 7.2}, {"branch": 2, "at": "q = (1/11, 0, 0)", "equivalent_wavevectors": 6, "frequency_cm-1": 42, "speed_km_per_s": 6.0, "lifetime_ps": 50, "percent_of_heat": 4.5}, {"branch": 2, "at": "q = (1/11, 0, 1/3)", "equivalent_wavevectors": 6, "frequency_cm-1": 60, "speed_km_per_s": 5.7, "lifetime_ps": 46, "percent_of_heat": 3.7}, {"branch": 3, "at": "q = (0, 0, 1/3)", "equivalent_wavevectors": 2, "frequency_cm-1": 76, "speed_km_per_s": 9.2, "lifetime_ps": 32, "percent_of_heat": 3.1}, {"branch": 2, "at": "q = (0, 1/11, 1/3)", "equivalent_wavevectors": 6, "frequency_cm-1": 62, "speed_km_per_s": 5.9, "lifetime_ps": 35, "percent_of_heat": 3.0}, {"branch": 3, "at": "q = (1/11, 0, 1/3)", "equivalent_wavevectors": 6, "frequency_cm-1": 102, "speed_km_per_s": 9.4, "lifetime_ps": 12, "percent_of_heat": 2.6}, {"branch": 3, "at": "q = (0, 1/11, 1/3)", "equivalent_wavevectors": 6, "frequency_cm-1": 99, "speed_km_per_s": 9.1, "lifetime_ps": 10, "percent_of_heat": 2.1}, {"branch": 3, "at": "q = (1/11, 1/11, 0)", "equivalent_wavevectors": 6, "frequency_cm-1": 117, "speed_km_per_s": 9.4, "lifetime_ps": 11, "percent_of_heat": 2.0}], "heat_capacity_weighted_anharmonic_linewidth_percent_of_frequency": 1.3, "cubic_forces_at_classical_thermal_displacements_percent_of_harmonic": 12, "four_phonon_percent_of_heat_carrying_phonons_scattering": 3, "tunnelling_percent_of_conductivity": 4}, "ground_state": {"method": "r²SCAN", "program": "dft", "energy_above_hull_meV_per_atom": 70, "magnetic_order": "none"}, "notes_on_the_results": {"notes": ["The conductivity would be 3% higher without four-phonon scattering, and unchanged in the relaxation-time approximation.", "Our own correction for the longest sound waves, which phono3py's mesh samples poorly, gives 13% of the conductivity.", "The grains' walls are taken to scatter every phonon. The conductivity in grains includes 0.59 W/(m K) of tunnelling, which was calculated again with the walls' scattering added to the modes' widths.", "Tunnelling isn't calculated again for the mean values without four-phonon scattering and with one isotope of each element, but is held at 0.60 W/(m K).", "By the fitted force constants, the lowest optical mode at Γ is 238 cm⁻¹, moving the atoms mostly along c, with 87% of its kinetic energy on Sc and 11% on Al; and the lowest mode of the waves that double the cell, at q = (1/2, 0, 1/2), is 140 cm⁻¹, with 45% of its kinetic energy on Sc, 41% on O and 13% on Al. A mode can be low because its atoms are heavy, so these shares needn't show which atom is held most loosely.", "A separate calculation of its harmonic spectrum, by frozen waves, found no imaginary mode at its own wavevectors.", "The remaining notes are on the crystal's structure and ground state.", "Another structure of this formula, a measured one (COD 1544886) in space group Pnma, lies 55 meV per atom below the crystal."]}, "run_times": {"this_property": ["Drawing of randomly displaced supercells: 1 s on 4 vCPUs (AMD EPYC).", "r²SCAN single point, 124 runs: from 8 s (30 atoms, 12 k-points) to 20 s (50 atoms, 9 k-points) on 4 vCPUs (AMD EPYC), summing to 29 min.", "r²SCAN single point, 22 runs (50 atoms, 12 k-points): 7 to 12 s each on 16 vCPUs (AMD EPYC), summing to 3.1 min.", "r²SCAN DFPT permittivity and Born charges with their ground state (10 atoms, 98 k-points, further k-points of its own for the field's response): 6 s on 16 vCPUs (AMD EPYC).", "phono3py and FourPhonon, phonon Boltzmann transport with three-phonon scattering and randomly sampled four-phonon processes, after a fit of force constants to given forces (10 atoms, 1,089 three-phonon q-points): 4.2 min on 16 vCPUs (AMD EPYC).", "Together these used 3.9 vCPU-hours."]}}